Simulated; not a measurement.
{"step": "CH3CH2OH* → CH2CH2OH* + H*", "covered_by": "I*, 6 in the cell, or 5.3 a nm²", "face": "Mo(110)", "about": "Part of a network of reactions for the thermal atomic layer deposition of Mo on itself. The slab was cut from the crystal at rev-vdW-DF2's lattice (a = 3.149 Å), and is 6.7 Å thick, with its lowest 50% of atoms held. In rev-vdW-DF2's tests of this slab with Cl, CO and an adatom, a finer k-mesh than the energies' moved an energy of adsorption by up to 0.03 eV (1.5%), a wider cell (where the site was the same) by 0.02 eV (0.8%), and more held layers by 0.02 eV (0.9%), where the percentages are of those energies' mean size. ", "method": "Plane-wave PAW DFT in our DFT code. rev-vdW-DF2 made the structures and vibrations, from starts that learned potentials proposed, and r²SCAN+rVV10, optB88-vdW and RPBE are single points on those structures. optB88-vdW is close kin to rev-vdW-DF2, so their agreement shows little. RPBE has no dispersion, so it binds large fragments too weakly, to the slab and to each other. A star marks what is adsorbed. Energies are electronic, with no zero-point energy unless they say so. PET-MAD ran with D3 dispersion. The slab is Mo64, with its lowest 32 atoms held, in a cell of 1.12 nm² by 25 Å, with a dipole correction. Its k-mesh is 2×2 shifted for structures and 3×3 for energies, which are extrapolated from a Gaussian smearing of 0.2 eV. Each energy had a search for lower electronic states. rev-vdW-DF2's also tested for a magnet, and the other methods have spin only where it found one. In a bond or a structure the slab's atoms are marked (s) and the layer's (l), and z is from the slab's highest atom under the layer alone. Atoms count as bonded within 1.22 times the sum of their covalent radii plus 0.1 Å, and hollows of different stacking aren't told apart. Wavenumbers are with the slab held still, so by the reduced mass the stretch of a bond to one of its atoms is too low, by up to about half where that atom is much the lighter. The layer is held still too, so the stretch of a heavy atom's bond to one of its light atoms can be several times too low. The layer's copies are spectators, and whatever the equation names is added to them. Every structure has that same count, which stay whole on the slab but are arranged anew, and its energy is taken against the layer alone, as its own search arranged it, which needn't be the lowest way. What is added can squeeze the spectators into the rest of a small cell, which can cost more than on a wide face at this coverage. Only a metal atom that is added, bare or in a complex, may bond to spectators, and not if one of its ligands is their like. Any other bond to one counts as another species, and so as another step. Whether such a layer would form, or last at a process's temperature, isn't tested here. Each reactant and product is at its lowest found, in a cell of its own with the whole layer.", "the_layer_alone_in_rev-vdW-DF2": {"copies_by_their_bonds": {"I to 3 Mo": 6}}, "search": "The learned potential PET-MAD began 18 scans and 40 guesses with the bonds half made, tried tops in 64 further arrangements of the spectators, and refined the lowest. DFT tried 3 of its lowest paths, and a lower one may exist. Moves between sites, of the spectators too, are taken to be faster than the step.", "known_errors": ["Against 15 barriers of small molecules on Ru, Rh, Ir and NiAl, derived from measurements (three are those of functionals that match molecular beams, one of them RPBE), the mean absolute error was 0.41 eV (46% of the mean size) in rev-vdW-DF2, 0.50 (55%) in r²SCAN+rVV10, 0.35 (39%) in optB88-vdW and 0.16 (18%) in RPBE. On average rev-vdW-DF2 put the 7 from the gas 0.56 eV (77%) too low, the 5 splittings on the surface 0.29 eV (31%) too low and the 3 recombinations 0.28 eV (22%) too high. In rev-vdW-DF2, 29 differences between them of over 0.2 eV (0.87 on average) were 58% off, and 86% had the right sign. So rev-vdW-DF2 missed our pass mark (0.2 eV and 25%, with differences under 50% off and 85% right in sign). RPBE met it. Trends between faces are barely tested. No measured case had a halogen, a precursor or a large ligand, or was on Mo or a silicide.", "That check is of clean faces. Among spectators only two values were checked, water's binding among O on Ru and CO's barrier to burning among O on Rh (with 0.44 of a layer, against the measured 0.5), and the mean absolute error was 0.18 eV (20% of the mean size) in rev-vdW-DF2, 0.33 (37%) in r²SCAN+rVV10, 0.18 (21%) in optB88-vdW and 0.27 (30%) in RPBE. These are too few for a pass.", "A lower arrangement may exist. A fragment that is no step's reactant has seldom had such a start.", "Of 161 random states and tops on covered faces, a search twice as long from another seed found one lower by over 0.1 eV for 29 (18%), by 1.12 eV at most, and only a higher one for 25. It found one for 1 of the 2 that had none.", "In 14 random cases with no spin in the narrower cells, VASP's r²SCAN+rVV10 gave the saddles' heights over their two ends within 0.008 eV of this program's on average (1.0% of their mean size), and 0.04 eV at worst."], "outcome": "The top is a saddle that was converged on DFT's forces, with a negative curvature along its mode. DFT relaxations from its two sides gave the structures before and after it. Those could stop at 0.05 eV/Å, so either may be a shelf and no true minimum.", "top_above_the_reactants_eV": {"covered": {"rev-vdW-DF2": 1.17, "r²SCAN+rVV10": 1.21, "optB88-vdW": 1.24, "RPBE": 1.72, "range": "0.55 eV, 41% of their mean size (0.07 eV without RPBE)"}, "clean": {"rev-vdW-DF2": 0.63, "r²SCAN+rVV10": 0.64, "optB88-vdW": 0.71, "RPBE": 0.92}}, "top_above_the_free_molecule_eV": {"covered": {"rev-vdW-DF2": 0.37, "r²SCAN+rVV10": 0.23, "optB88-vdW": 0.39, "RPBE": 1.84, "range": "1.61 eV, 228% of their mean size (0.16 eV without RPBE)", "signs": "agree"}, "clean": {"rev-vdW-DF2": -0.29, "r²SCAN+rVV10": -0.44, "optB88-vdW": -0.25, "RPBE": 0.78}}, "top_above_the_products_eV": {"covered": {"rev-vdW-DF2": 1.02, "r²SCAN+rVV10": 1.08, "optB88-vdW": 0.99, "RPBE": 1.02, "range": "0.09 eV, 9% of their mean size (0.09 eV without RPBE)"}, "clean": {"rev-vdW-DF2": 1.19, "r²SCAN+rVV10": 1.3, "optB88-vdW": 1.19, "RPBE": 1.1}}, "reaction_energy_eV": {"covered": {"rev-vdW-DF2": 0.15, "r²SCAN+rVV10": 0.13, "optB88-vdW": 0.25, "RPBE": 0.69, "range": "0.56 eV, 184% of their mean size (0.12 eV without RPBE)", "signs": "agree"}, "clean": {"rev-vdW-DF2": -0.55, "r²SCAN+rVV10": -0.67, "optB88-vdW": -0.47, "RPBE": -0.18}}, "rise_of_the_top_from_the_clean_face_eV": {"rev-vdW-DF2": 0.66, "r²SCAN+rVV10": 0.68, "optB88-vdW": 0.64, "RPBE": 1.06, "range": "0.42 eV, 55% of their mean size (0.04 eV without RPBE)", "signs": "agree"}, "rates": {"about": "By transition-state theory, at kT/h over the highest in free energy of the top and the two sides, with no tunnelling, diffusion or count of equivalent paths. Where two fragments meet, a constant is per site, and is to be multiplied by both coverages. The adsorbate's atoms vibrate harmonically on a rigid slab, with imaginary modes and those under 50 cm⁻¹ raised to that, which understates the entropy of what is loosely bound. They leave out the layer's own vibrations and the entropy of its arrangements.", "°C": [200, 300, 400], "forward": {"rev-vdW-DF2_zero_point_change_to_the_top_eV": -0.15, "rev-vdW-DF2_prefactor_over_the_top_at_300_°C_per_s": "1.9e+11", "log10_rate_constant_per_s": {"rev-vdW-DF2": [0.5, 2.4, 3.7], "r²SCAN+rVV10": [0.1, 2.0, 3.4], "optB88-vdW": [-0.3, 1.7, 3.1], "RPBE": [-5.4, -2.5, -0.4], "range": [5.9, 4.9, 4.1], "range_without_RPBE": [0.8, 0.7, 0.6]}}, "backward": {"rev-vdW-DF2_zero_point_change_to_the_top_eV": -0.01, "rev-vdW-DF2_prefactor_over_the_top_at_300_°C_per_s": "4.1e+12", "log10_rate_constant_per_s": {"rev-vdW-DF2": [1.8, 3.7, 5.0], "r²SCAN+rVV10": [1.2, 3.2, 4.6], "optB88-vdW": [2.1, 4.0, 5.3], "RPBE": [1.8, 3.7, 5.0], "range": [0.9, 0.8, 0.7], "range_without_RPBE": [0.9, 0.8, 0.7]}}, "from_the_gas": {"about": "Of an ideal gas that is trapped at every collision, and then either leaves or takes this step, on 15 sites a nm². It assumes a free way to where the path begins, which may be a ready hole in the layer, so the real chance may be orders of magnitude lower.", "collisions_per_site_and_s_at_10_Pa": [12000.0, 11000.0, 10000.0], "log10_chance_per_collision_if_the_way_in_is_free": {"rev-vdW-DF2": [-8.4, -7.8, -7.4], "r²SCAN+rVV10": [-7.0, -6.6, -6.4], "optB88-vdW": [-8.6, -8.0, -7.5], "RPBE": [-24.1, -20.7, -18.4], "range": [17.1, 14.1, 12.0], "range_without_RPBE": [1.6, 1.4, 1.1]}}}, "in_rev-vdW-DF2": {"apart": {"CH3CH2OH*": "O to 1 Mo", "CH2CH2OH*": "C to 2 Mo; H to 1 Mo; O to 1 Mo", "H*": "H to 3 Mo"}, "along_the_path": {"before": {"eV_against_the_top_on_the_structures_mesh": -0.54, "parting_C1–H2_Å": 1.12, "bonded": "O to 2 Mo"}, "top": {"eV_against_the_top_on_the_structures_mesh": 0.0, "parting_C1–H2_Å": 1.5, "bonded": "C to 1 Mo; H to 2 Mo; O to 2 Mo"}, "after": {"eV_against_the_top_on_the_structures_mesh": -0.59, "parting_C1–H2_Å": 2.35, "bonded": "C to 1 Mo; H to 3 Mo; O to 2 Mo"}}, "at_the_top": {"bonds_to_the_slab_Å": {"C1–Mo(s)": [2.42], "H2–Mo(s)": [1.82, 2.05], "O8–Mo(s)": [2.31, 2.36]}, "own_bonds_Å": {"C1–H3": 1.1, "C1–H4": 1.1, "C1–C5": 1.5, "C5–H6": 1.1, "C5–H7": 1.1, "C5–O8": 1.49, "O8–H9": 1.0}, "bader_charge_e": -0.43, "bader_charges_e": {"C1": -0.22, "H2": -0.15, "H3": 0.03, "H4": 0.02, "C5": 0.38, "H6": 0.03, "H7": 0.03, "O8": -1.11, "H9": 0.56}, "work_function_eV": {"the_layer_alone": 4.17, "with_it": 3.99}, "wavenumbers_cm-1": "918i 157 178 196 239 293 312 453 624 643 734 813 884 1000 1033 1139 1190 1233 1346 1381 1433 1628 2943 2954 2992 3016 3183", "to_the_nearest_spectators_Å": ["H9–I(l) 2.41", "H3–I(l) 2.93", "H2–I(l) 2.98"], "structure_Å": "C1 0.00 0.00 2.37; H2 -0.34 1.01 1.31; H3 0.26 -1.07 2.41; H4 -0.95 0.16 2.90; C5 1.09 0.85 2.96; H6 1.63 0.35 3.78; H7 0.72 1.83 3.30; O8 2.10 1.13 1.91; H9 2.96 1.39 2.33; Mo(s) -0.11 -0.21 -0.03; Mo(s) -0.98 2.34 -0.11; Mo(s) 2.62 -0.20 0.02; Mo(s) 1.72 2.35 -0.02; I(l) 5.35 1.69 2.43; I(l) -0.53 -3.89 2.27; I(l) -1.99 3.28 2.31"}}, "notes": ["In RPBE the reactant lies above the free molecule at this structure, so barriers and rates from that state mean little there."], "run_times": ["a search for a fragment's layers with the learned potential PET-MAD (74 atoms): 528 s on 16 vCPUs (AMD EPYC).", "anneals by molecular dynamics, and relaxations with a learned potential, and not DFT (70 atoms): 91 s on one shared H100.", "relaxations with a learned potential, and not DFT (70 atoms): 1 s on one shared H100.", "rev-vdW-DF2 relaxation of a slab in our DFT code, 4 runs (70 atoms): 46 to 75 s each on 16 vCPUs (AMD EPYC).", "rev-vdW-DF2 single point on a slab in our DFT code, with a search for lower electronic states, 4 runs (70 to 79 atoms): 30 to 643 s each on 16 vCPUs (AMD EPYC).", "a search for a fragment's poses with the learned potential PET-MAD (73 atoms): 307 s on 16 vCPUs (AMD EPYC).", "a search for a step's saddles with the learned potential PET-MAD, 2 runs (73 to 79 atoms): 864 to 1,291 s each on 16 vCPUs (AMD EPYC, Intel Xeon).", "a search for a fragment's poses among spectators with the learned potential PET-MAD (79 atoms): 297 s on 16 vCPUs (Intel Xeon).", "rev-vdW-DF2 search for a saddle and its ends in our DFT code, with the learned potential PET-MAD choosing the steps (79 atoms): 1,436 s on 16 vCPUs (Intel Xeon).", "r²SCAN+rVV10 single point on a slab in our DFT code, with a search for lower electronic states, 2 runs (70 to 79 atoms): 316 to 379 s each on 16 vCPUs (AMD EPYC, Intel Xeon).", "optB88-vdW single point on a slab in our DFT code, with a search for lower electronic states, 2 runs (70 to 79 atoms): 147 to 159 s each on 16 vCPUs (Intel Xeon).", "RPBE single point on a slab in our DFT code, with a search for lower electronic states, 2 runs (70 to 79 atoms): 58 to 196 s each on 16 vCPUs (AMD EPYC, Intel Xeon).", "rev-vdW-DF2 force constants of an adsorbate by finite differences in our DFT code, 2 runs (79 atoms): 997 to 1,051 s each on 16 vCPUs (Intel Xeon)."]}